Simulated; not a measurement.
{"formula": "YFeO3", "space_group": "Pnma", "property": "surface energy and band edges", "of": {"face": "(0 0 1)", "termination": "2 O, with O at 0.42 Å beneath it as cut"}, "method": {"name": "r²SCAN+U (U = 2.5 eV on Fe) on a slab, with HSE06 for the band edges that are marked so", "program": "dft", "known_error": "Magnets with a gap are untested, and on ten faces of other crystals ionisation energies were on average 0.8 eV too low in r²SCAN and 0.4 eV off in HSE06, and up to 1.7 and 1.1 too low. No slab in those tests had a U."}, "notes": ["The slab was started in the crystal's magnetic order, and no other was tried at the face.", "The moments are sizes, for each element's outermost atoms, however deep those lie. Each is within a sphere whose radius is about 0.4 of its atom's shortest bond, so a change in that bond at the face changes the value by that alone.", "The cut breaks 14.0 Y–O (2.23 to 2.49 Å) and 9.4 Fe–O (2.01 Å) bonds per nm², for the two new faces together.", "With a U, the d or f electrons at a face may have several states, and no other was sought.", "The slab is bare and stoichiometric. A learned potential (PET-OMat) chose its cut and starting positions, from which r²SCAN+U relaxed it, with its middle held. A reconstruction may have been missed.", "The remaining notes are on the crystal's structure and ground state.", "In our tests on oxides, the gap in r²SCAN with a U missed measured ones by 0.5 eV on average, and was about as often too wide as too narrow.", "r²SCAN+U can choose the wrong magnetic order, or give one to a crystal that really has none."], "values": {"surface_energy_J_per_m2": 1.49, "ionisation_energy_eV": 5.9, "electron_affinity_eV": 3.21, "ionisation_energy_hse06_eV": 6.51, "electron_affinity_hse06_eV": 2.85, "gap_at_face_eV": 2.69, "tensile_surface_stress_averaged_over_directions_N_per_m": 2.3, "outer_atoms_move_out_from_slab_middle_A": {"O": -0.2}, "moment_within_spheres_of_topmost_atoms_μB": {"Fe": 3.79}, "their_moment_within_spheres_in_the_crystal_μB": {"Fe": 3.94}}, "structure": {"cell": {"a": 5.602, "b": 7.628, "c": 5.286}, "sites": [["Y", "4c", 0.0687, 0.25, 0.4811], ["Fe", "4a", 0, 0, 0], ["O", "4c", 0.459, 0.25, 0.6128], ["O", "8d", 0.1958, 0.558, 0.6929]], "relaxed_in": "r²SCAN+U (U = 2.5 eV on Fe)", "starting_structure": "a measured one from the Crystallography Open Database", "slab": {"atoms": 60, "thickness_A": 15.9, "surface_cell": {"a": 5.6, "b": 7.63, "gamma": 90.0}}}, "ground_state": {"method": "r²SCAN+U", "program": "dft", "energy_above_hull_meV_per_atom": 0, "magnetic_order": "antiferromagnetic"}, "notes_on_the_results": {"notes": ["Another cut of this face gives 1.49 J/m²."]}, "run_times": {"this_property": ["The learned potential PET-OMat, first guess at the structure, which DFT may not use (20 atoms): 9 s on 4 vCPUs (Intel Xeon).", "The learned potential PET-OMat, screening and relaxations of candidate slabs, 4 runs: from 1.8 min (at most 96 atoms, 1 face) to 4.2 min (at most 200 atoms, 3 faces) on 16 vCPUs, summing to 13 min.", "r²SCAN+U relaxation in a fixed cell (80 atoms, 6 k-points, spin-polarised, cell with vacuum, 5 steps): 77 s on 16 vCPUs (AMD EPYC).", "r²SCAN+U single point, 4 runs (spin-polarised): from 25 s (20 atoms, 60 k-points) to 3.8 min (80 atoms, 6 k-points, cell with vacuum) on 4 vCPUs (Intel Xeon), summing to 5.4 min.", "r²SCAN+U relaxation in a fixed cell, 7 runs (spin-polarised, cell with vacuum): from 35 s (40 atoms, 9 k-points, 5 steps) to 1.8 min (120 atoms, 6 k-points, 6 steps) on 16 vCPUs (AMD EPYC), summing to 7.6 min.", "r²SCAN+U single point, 11 runs (spin-polarised, cell with vacuum): from 16 s (40 atoms, 6 k-points) to 84 s (120 atoms, 6 k-points) on 16 vCPUs (AMD EPYC), summing to 6.8 min.", "r²SCAN+U single point with band energies, 4 runs (spin-polarised, cell with vacuum): from 1.7 min (60 atoms, 12 k-points, bands at 22 k-points) to 3.5 min (120 atoms, 6 k-points, bands at 17 k-points) on 16 vCPUs (AMD EPYC), summing to 9.6 min.", "r²SCAN+U single point with band energies (20 atoms, 32 k-points, bands at 1 k-point, spin-polarised): 20 s on 4 vCPUs (AMD EPYC).", "HSE06 single point with band energies (20 atoms, 32 k-points, bands at 1 k-point, spin-polarised): 59 s on 16 vCPUs (Intel Xeon 6975P-C).", "HSE06 single point, 4 runs (spin-polarised, cell with vacuum): from 1.9 min (40 atoms, 6 k-points) to 5.3 min (80 atoms, 4 k-points) on 16 vCPUs (AMD EPYC), summing to 11 min.", "Together these used 14 vCPU-hours.", "These runs were for 4 cuts of its faces together."]}}